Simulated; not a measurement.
{"formula": "Sr2TaNbO6", "space_group": "Fm-3m", "property": "electric field gradients and quadrupole couplings", "method": {"name": "r²SCAN", "program": "dft", "known_error": "In our tests on 74 crystals, 83 quadrupole couplings of various elements lay typically 10% from the measured ones, and within 25% four times in five, though small ones can be far off."}, "notes": ["The gradients are for atoms at rest. Vzz is the tensor's principal value of largest size. A coupling is the size of eQVzz/h, for the isotope's tabulated quadrupole moment Q (Stone, IAEA, INDC(NDS)-0833, 2021).", "Spin–orbit coupling is left out, which can move the gradients at and beside Ta. In our tests it moved some heavy elements' by next to nothing, and Bi's in Bi₂Se₃ by over half."], "structure": {"cell": {"a": 8.073}, "sites": [["Sr", "8c", 0.25, 0.25, 0.25], ["Ta", "4a", 0, 0, 0], ["Nb", "4b", 0.5, 0.5, 0.5], ["O", "24e", 0.2481, 0, 0]], "relaxed_in": "r²SCAN", "starting_structure": "a calculated one from the Alexandria database"}, "values": {"sites": {"Sr": {"Vzz_1e21_V_per_m2": 0.0}, "Ta": {"Vzz_1e21_V_per_m2": 0.0}, "Nb": {"Vzz_1e21_V_per_m2": 0.0}, "O": {"Vzz_1e21_V_per_m2": -0.16, "asymmetry": 0.0, "Vzz_axis": "along ⟨100⟩ (along its bonds to Nb and Ta)", "isotope": "17O", "quadrupole_coupling_size_MHz": 0.102, "highest_NQR_line_MHz": 0.031}}}, "ground_state": {"method": "r²SCAN", "program": "dft", "energy_above_hull_meV_per_atom": 47, "magnetic_order": "none"}, "notes_on_the_results": {"notes": ["Among the atoms of O, Vzz lies along 3 different directions.", "By Löwdin's projections, O's p orbital along the axis of Vzz holds 1.63 electrons, and the two across it 1.67 each on average. These counts move charge from anions to cations, so they compare only between sites with like neighbours, and to about 0.03 electron. In our tests an imbalance of under 0.2 electron followed the gradient poorly."]}, "run_times": {"this_property": ["r²SCAN single point with electric field gradients (10 atoms, 15×15×15 k-mesh): 6 s on 16 vCPUs (Intel Xeon).", "r²SCAN single point with electric field gradients (10 atoms, 11×11×11 k-mesh): 6 s on 4 vCPUs (AMD EPYC).", "r²SCAN single point (10 atoms, 864 k-points): 16 s on 4 vCPUs (Intel Xeon).", "Together these used 3.1 vCPU-minutes."]}}